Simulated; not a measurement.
{"material": "amorphous SiO₂/largely crystalline HfO₂ with an oxide layer of 75% Ac and 25% Pb", "family": "dipole layers between amorphous silica and largely crystalline hafnia", "design": {"dopant": "Pb", "codopant": "Ac", "share": 75}, "added_cations_1e14_per_cm2": {"Ac": 5.44, "Pb": 1.81}, "method": "Learned potentials made this structure. NEP89 quenched the two films, and PET-MAD relaxed them, and then, with every mass set to 25 u, melted the middle of the stack at 5000 K, held it at 3200 K for 4.5 ps, cooled it to 1400 K in 9 ps and then to 100 K, and relaxed it. r²SCAN at 500 eV (PAW, Γ point, dipole correction) then relaxed it for up to 12 steps, towards 0.12 eV/Å. Atoms tagged 0 stayed where the potentials put them, and those tagged 2 moved as one body. The undoped stacks' and crystalline oxides' values were calculated beforehand in the DFT code, with the same PAW files. A threshold shift is the vacuum step of a blank, which is the same stack with a layer of HfO₂, less this stack's.", "check_against_measurements": "This method missed its check: for six elements, differences between mean shifts were 0.32 V off, where 0.25 was allowed and predicting no change gives 0.44. That supports a large change's direction, and not its size. The other quantities are unchecked. No measured shift was compared for Ac. No measured shift was compared for Pb.", "limits": "There is no silicon channel, gate metal or fixed charge, and the layer was put at the interface by hand. The potentials have no explicit long-range electrostatics. PET-MAD's energies favour large dipoles more than r²SCAN's do, so it probably exaggerates differences between layers. The slab's free faces can set its gap. The melt's height is fixed by an assumed volume for each oxide, which the added thickness mostly repeats.", "note": "This is one small glass. Its step scatters from glass to glass by 0.6 to 1.2 V, depending on the layer, so only the mean of many is a prediction. A state's shares are as the DFT code divides it among the atoms, and another division would give other shares.", "zero_of_the_shifts": "The blank only adds HfO₂ to HfO₂, which should shift nothing, yet its vacuum step lies 0.26 ± 0.05 V from that of the stack with no layer, for an unknown cause. So the zero of these shifts is unsure by about that much, and those from the blank were mostly more negative than the measured ones.", "threshold_shift_of_all_cells_V": {"mean": -0.815, "standard_error": 0.072, "cells": 127, "mean_from_the_stack_with_no_layer": -0.549}, "r2SCAN": {"vacuum_step_hafnia_less_silica_eV": -1.855, "slab_gap_eV": 3.758, "highest_filled_state_shares": {"O": 0.72, "Si": 0.03, "Hf": 0.01, "Pb": 0.23, "Ac": 0.02}, "lowest_empty_state_shares": {"O": 0.42, "Si": 0.02, "Hf": 0.09, "Pb": 0.4, "Ac": 0.07}, "threshold_shift_V": 0.064, "largest_force_left_eV_per_angstrom": 0.933, "dopants": {"Ac": {"effective_coordination_number": 5.76, "oxygen_bond_angstrom": 2.553, "share_of_its_oxygens_on_Si": 0.5, "share_of_its_oxygens_on_Hf": 0.54}, "Pb": {"effective_coordination_number": 4.11, "oxygen_bond_angstrom": 2.412, "share_of_its_oxygens_on_Si": 0.78, "share_of_its_oxygens_on_Hf": 0.33}}, "Si_O_Si_bridges": 41, "oxygens_on_one_Si": 14, "O_O_bonds": 0}, "structure_from_the_learned_potentials": {"cell_angstrom": [10.5, 10.5, 30.0], "elements": "O O Si O Si O Si O O O O Si O Si O O Si O O O O O O Si O O O O Si O O O Si Si Si O O Si O O Si O Si O O Si Si O O Si O Si Si O Si Si O O O O O O O O O O O Si O O Si Si Hf O O Hf O Hf Hf O O O O O O Hf O Hf O O O O O Hf Hf O Hf Hf O O Hf Hf O O Hf Hf Hf O O Hf O Hf O O O O O O Hf Hf O O O Hf O Hf O O O O O O O O O O O O Hf O O O Hf Hf O O Pb Ac O Ac O O O O O Ac Ac O O Ac Pb O Ac", "tags": "1110001100010010101011111100111101111010010011000101000010111001101101012222221122122222112122221221112112112121112222121212112111211111211211211111111111111111111", "positions_angstrom": [[7.119, 2.652, 10.455], [3.021, 5.286, 10.081], [1.677, 5.92, 10.72], [10.055, 2.446, 9.075], [4.059, 4.326, 6.125], [10.076, 6.903, 7.917], [5.828, 5.083, 12.052], [0.027, 1.388, 13.828], [9.13, 8.247, 6.038], [6.52, 6.773, 7.88], [8.006, 0.011, 5.97], [5.285, 9.519, 10.785], [5.602, 4.932, 6.059], [1.937, 6.441, 5.817], [1.308, 7.344, 9.868], [5.473, 0.71, 6.708], [8.082, 6.513, 11.118], [7.048, 4.171, 8.112], [1.869, 6.625, 12.14], [9.766, 10.467, 7.823], [8.987, 0.354, 10.251], [5.475, 8.176, 9.885], [4.92, 0.276, 9.829], [3.582, 1.188, 9.563], [1.764, 3.293, 9.028], [8.117, 8.546, 14.32], [3.003, 5.303, 5.279], [2.064, 6.485, 7.442], [8.207, 0.019, 11.597], [4.064, 2.768, 9.802], [2.387, 0.463, 10.339], [6.751, 6.448, 12.061], [3.913, 1.186, 6.552], [9.263, 8.202, 13.264], [7.034, 4.122, 9.751], [4.205, 9.277, 11.971], [5.401, 1.656, 12.507], [9.46, 9.825, 6.333], [4.586, 5.243, 13.021], [7.665, 1.368, 8.165], [1.809, 9.397, 6.074], [8.021, 7.656, 9.95], [6.841, 5.403, 7.056], [6.835, 9.361, 8.084], [6.805, 3.886, 12.69], [0.599, 3.195, 10.119], [6.793, 7.977, 8.939], [0.389, 10.054, 5.549], [3.007, 0.001, 5.842], [2.981, 7.494, 16.256], [3.948, 2.685, 5.833], [3.212, 3.986, 9.108], [1.074, 7.456, 8.278], [0.328, 6.162, 5.512], [9.141, 1.09, 8.839], [9.542, 6.713, 6.39], [2.444, 0.849, 13.228], [3.537, 4.511, 7.606], [2.981, 6.18, 15.204], [7.962, 1.343, 12.531], [0.476, 4.798, 10.602], [3.166, 1.264, 7.997], [1.465, 8.93, 7.637], [0.856, 2.426, 11.536], [4.279, 7.036, 17.174], [2.218, 7.992, 5.312], [9.321, 9.559, 12.288], [6.742, 2.378, 12.056], [8.254, 5.712, 6.277], [6.768, 9.8, 11.456], [6.946, 0.243, 7.214], [1.292, 2.057, 13.107], [9.856, 8.927, 24.284], [2.852, 2.429, 22.715], [8.101, 4.833, 24.71], [8.105, 1.019, 23.195], [9.851, 2.432, 22.712], [4.603, 1.019, 23.198], [4.579, 5.586, 18.551], [8.086, 6.537, 21.062], [2.853, 7.677, 22.698], [1.104, 10.071, 24.716], [8.052, 1.221, 20.985], [8.107, 10.076, 24.716], [9.855, 5.15, 22.896], [6.355, 8.928, 24.288], [6.353, 10.404, 22.906], [1.106, 6.265, 23.178], [9.803, 6.514, 18.939], [7.985, 4.053, 17.816], [4.601, 10.075, 24.721], [4.726, 1.36, 20.981], [9.859, 7.678, 22.696], [2.855, 3.683, 24.296], [6.354, 3.686, 24.292], [8.102, 2.39, 24.667], [1.123, 5.697, 18.224], [9.853, 3.684, 24.294], [9.856, 10.404, 22.9], [2.779, 4.336, 18.118], [6.309, 7.884, 20.562], [9.79, 2.979, 17.348], [4.606, 2.388, 24.672], [4.686, 6.585, 20.927], [6.426, 2.693, 17.028], [1.104, 1.018, 23.194], [8.148, 5.376, 19.314], [1.087, 6.476, 21.116], [1.104, 7.629, 24.654], [9.98, 7.701, 20.658], [1.105, 4.827, 24.712], [9.754, 2.506, 20.608], [4.647, 9.116, 20.953], [3.194, 1.341, 18.643], [6.354, 5.151, 22.89], [8.107, 7.635, 24.649], [6.35, 2.43, 22.711], [2.856, 5.148, 22.898], [2.88, 7.888, 20.581], [8.105, 6.268, 23.176], [0.451, 4.518, 16.723], [4.606, 4.832, 24.712], [8.354, 8.988, 20.417], [2.854, 8.926, 24.286], [3.18, 9.16, 18.945], [8.052, 10.43, 19.087], [1.1, 2.384, 24.669], [5.256, 4.365, 16.933], [0.975, 1.496, 20.922], [9.454, 1.551, 18.865], [6.356, 7.681, 22.697], [3.248, 8.891, 15.496], [0.095, 3.878, 19.3], [5.169, 3.93, 19.797], [8.054, 3.822, 20.609], [1.547, 7.352, 17.083], [4.608, 7.634, 24.649], [5.07, 1.759, 15.931], [6.39, 2.597, 20.619], [2.854, 10.402, 22.902], [0.242, 8.297, 13.912], [6.486, 6.449, 18.98], [4.605, 6.267, 23.177], [4.591, 10.479, 19.415], [9.23, 6.939, 12.197], [8.214, 2.051, 16.259], [5.312, 6.133, 14.908], [1.692, 9.335, 11.796], [8.241, 5.089, 10.34], [2.804, 3.05, 16.112], [0.982, 8.943, 20.335], [9.221, 9.776, 17.657], [2.795, 6.384, 19.274], [6.269, 9.396, 18.978], [0.699, 1.682, 16.718], [1.182, 10.334, 18.349], [2.789, 3.061, 20.293], [6.43, 1.538, 18.759], [1.871, 3.345, 13.914], [4.569, 0.117, 14.02], [1.014, 5.811, 14.038], [5.689, 4.784, 10.436], [9.325, 0.056, 15.214]]}, "structure_after_r2SCAN": {"cell_angstrom": [10.5, 10.5, 30.0], "elements": "O O Si O Si O Si O O O O Si O Si O O Si O O O O O O Si O O O O Si O O O Si Si Si O O Si O O Si O Si O O Si Si O O Si O Si Si O Si Si O O O O O O O O O O O Si O O Si Si Hf O O Hf O Hf Hf O O O O O O Hf O Hf O O O O O Hf Hf O Hf Hf O O Hf Hf O O Hf Hf Hf O O Hf O Hf O O O O O O Hf Hf O O O Hf O Hf O O O O O O O O O O O O Hf O O O Hf Hf O O Pb Ac O Ac O O O O O Ac Ac O O Ac Pb O Ac", "tags": "1110001100010010101011111100111101111010010011000101000010111001101101012222221122122222112122221221112112112121112222121212112111211111211211211111111111111111111", "positions_angstrom": [[7.297, 2.659, 10.422], [3.005, 5.31, 10.089], [1.66, 5.987, 10.703], [10.055, 2.446, 9.075], [4.059, 4.326, 6.125], [10.076, 6.903, 7.917], [5.83, 4.961, 12.081], [0.369, 0.927, 13.371], [9.13, 8.247, 6.038], [6.52, 6.773, 7.88], [8.006, 0.011, 5.97], [5.237, 9.515, 10.765], [5.602, 4.932, 6.059], [1.937, 6.441, 5.817], [1.296, 7.388, 9.858], [5.473, 0.71, 6.708], [7.992, 6.531, 11.152], [7.048, 4.171, 8.112], [1.845, 6.69, 12.121], [9.766, 10.467, 7.823], [8.99, 0.334, 10.232], [5.457, 8.178, 9.864], [4.876, 0.275, 9.817], [3.527, 1.177, 9.577], [1.698, 3.414, 8.892], [7.902, 8.71, 14.257], [3.003, 5.303, 5.279], [2.064, 6.485, 7.442], [8.188, -0.021, 11.544], [3.944, 2.768, 9.835], [2.341, 0.448, 10.356], [6.601, 6.429, 12.02], [3.913, 1.186, 6.552], [9.104, 8.23, 13.312], [7.059, 4.121, 9.741], [4.221, 9.283, 12.001], [5.495, 1.776, 12.366], [9.46, 9.825, 6.333], [4.635, 5.008, 13.132], [7.665, 1.368, 8.165], [1.809, 9.397, 6.074], [7.993, 7.691, 9.998], [6.841, 5.403, 7.056], [6.835, 9.361, 8.084], [6.986, 3.899, 12.669], [0.593, 3.288, 10.038], [6.793, 7.977, 8.939], [0.389, 10.054, 5.549], [3.007, 0.001, 5.842], [2.969, 7.934, 15.993], [3.948, 2.685, 5.833], [3.172, 4.013, 9.102], [1.074, 7.456, 8.278], [0.328, 6.162, 5.512], [9.141, 1.09, 8.839], [9.542, 6.713, 6.39], [2.841, 1.24, 13.178], [3.537, 4.511, 7.606], [2.932, 6.825, 14.785], [8.027, 1.305, 12.53], [0.443, 4.88, 10.543], [3.166, 1.264, 7.997], [1.465, 8.93, 7.637], [0.971, 2.531, 11.413], [4.347, 7.457, 16.772], [2.218, 7.992, 5.312], [9.25, 9.476, 12.224], [6.879, 2.412, 12.0], [8.254, 5.712, 6.277], [6.721, 9.84, 11.436], [6.946, 0.243, 7.214], [1.452, 2.12, 12.939], [10.022, 9.518, 23.962], [3.019, 3.021, 22.393], [8.268, 5.425, 24.388], [8.271, 1.61, 22.873], [10.017, 3.023, 22.39], [4.77, 1.61, 22.876], [4.738, 5.987, 18.116], [8.213, 7.065, 20.734], [3.019, 8.268, 22.376], [1.27, 10.662, 24.394], [8.229, 1.744, 20.689], [8.274, 10.667, 24.394], [10.021, 5.741, 22.574], [6.521, 9.519, 23.966], [6.519, 10.995, 22.584], [1.272, 6.856, 22.856], [9.941, 6.924, 18.67], [8.203, 4.521, 17.513], [4.767, 10.666, 24.399], [4.915, 1.88, 20.637], [10.026, 8.269, 22.374], [3.021, 4.274, 23.974], [6.52, 4.277, 23.97], [8.268, 2.981, 24.346], [1.285, 6.02, 18.032], [10.019, 4.275, 23.972], [10.022, 10.995, 22.578], [3.003, 4.749, 17.685], [6.457, 8.398, 20.237], [9.999, 3.347, 16.992], [4.772, 2.979, 24.35], [4.859, 7.138, 20.693], [6.678, 3.167, 16.677], [1.271, 1.61, 22.872], [8.236, 5.888, 18.978], [1.262, 7.047, 20.804], [1.27, 8.22, 24.332], [10.143, 8.229, 20.293], [1.271, 5.419, 24.39], [9.972, 3.0, 20.283], [4.807, 9.647, 20.66], [3.388, 1.69, 18.206], [6.52, 5.742, 22.568], [8.273, 8.226, 24.328], [6.516, 3.021, 22.389], [3.022, 5.739, 22.576], [3.046, 8.33, 20.233], [8.271, 6.859, 22.854], [0.588, 4.971, 16.492], [4.772, 5.423, 24.39], [8.527, 9.511, 20.128], [3.02, 9.517, 23.964], [3.47, 9.494, 18.597], [8.248, 10.939, 18.79], [1.266, 2.976, 24.347], [5.475, 4.826, 16.497], [1.145, 1.994, 20.723], [9.614, 2.056, 18.552], [6.522, 8.272, 22.376], [3.041, 9.483, 15.518], [0.47, 4.313, 19.091], [5.406, 4.428, 19.4], [8.257, 4.33, 20.264], [1.635, 7.739, 16.937], [4.774, 8.225, 24.328], [5.375, 2.071, 15.683], [6.593, 3.094, 20.275], [3.02, 10.993, 22.58], [0.05, 8.334, 14.019], [6.583, 6.967, 18.637], [4.771, 6.858, 22.855], [4.771, 10.929, 19.089], [9.065, 6.898, 12.327], [8.436, 2.546, 15.862], [5.301, 6.599, 14.561], [1.663, 9.479, 12.023], [8.204, 5.149, 10.327], [3.1, 3.348, 15.709], [1.14, 9.398, 19.792], [9.335, 10.229, 17.333], [3.017, 6.696, 19.038], [6.459, 9.9, 18.658], [0.879, 2.087, 16.356], [1.501, 10.46, 17.56], [2.965, 3.429, 19.887], [6.673, 2.04, 18.433], [1.558, 3.483, 13.842], [4.823, 0.237, 13.947], [0.858, 5.997, 13.983], [5.679, 4.643, 10.472], [9.206, 0.362, 14.89]]}, "run_times": ["melt and quench of 2 cells with the learned potential PET-MAD, 64 runs (163 atoms): 2,033 to 6,212 s each on 4 vCPUs (AMD EPYC, Intel Xeon).", "r²SCAN relaxation, 128 runs (163 atoms): 341 to 1,994 s each on 16 vCPUs (AMD EPYC, Intel Xeon).", "HSE06 single point, 4 runs (163 atoms): 802 to 1,280 s each on 16 vCPUs (AMD EPYC, Intel Xeon)."]}